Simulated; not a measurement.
{"formula": "Cu3NbSe4", "space_group": "P-43m", "property": "relaxed structure and ground state", "method": {"name": "r²SCANh", "program": "dft", "in_general": "The crystal is relaxed with density functional theory in a plane-wave PAW code, using r²SCANh, a hybrid of r²SCAN with a tenth of exact exchange, with spin. DFT starts from a learned potential's guess (PET-MAD or PET-OMat) where that lies near the starting structure, and from the starting structure too where the guess goes far. A few collinear magnetic orders are tried wherever a moment survives, and the relaxation keeps the starting symmetry unless such an order lowers it. All this is at 0 K, for perfectly ordered crystals, without zero-point energy, spin–orbit coupling, a Hubbard U or long-range dispersion forces. Here r²SCAN relaxes each crystal first and searches its magnetic orders. r²SCANh then relaxes it again on a coarser k-mesh, and its energy is corrected to the usual mesh by the change that r²SCAN shows between the two. That leaves an error of about 2 meV per atom in an insulator, and up to 20 in a metal. Where both functionals give a crystal no moments and a gap of over 0.15 eV, and r²SCAN shows that the coarser mesh displaces its structure, that is corrected in the same way."}, "structure": {"cell": {"a": 5.673}, "sites": [["Cu", "3c", 0, 0.5, 0.5], ["Nb", "1b", 0.5, 0.5, 0.5], ["Se", "4e", 0.2521, 0.2521, 0.2521]], "relaxed_in": "r²SCANh", "starting_structure": "a calculated one from the Materials Project", "before_relaxation": {"space_group": "P-43m", "cell": {"a": 5.665}, "sites": [["Cu", "3c", 0, 0.5, 0.5], ["Nb", "1b", 0.5, 0.5, 0.5], ["Se", "4e", 0.2499, 0.2499, 0.2499]]}}, "values": {"volume_Å3_per_atom": 22.83, "density_g_per_cm3": 5.45, "formation_energy_eV_per_atom": -0.664, "band_gap_eV": 2.16, "least_direct_gap_eV": 2.66, "magnetic_order": "none"}, "notes_on_the_results": {"notes": ["Relaxed Cu₃NbSe₄: space group P-43m, 8 atoms in the primitive cell, 22.83 Å³ per atom, 5.45 g/cm³", "Neighbours: Cu has 4 Se at 2.45 Å and 2 Nb at 2.84 Å [CuSe₄ tetrahedron]. Nb has 4 Se at 2.44 Å and 6 Cu at 2.84 Å [NbSe₄ tetrahedron]. Se has 1 Nb at 2.44 Å and 3 Cu at 2.45 Å.", "Formation energy: −0.664 eV per atom, from fcc Cu (space group Fm-3m), bcc Nb (space group Im-3m) and trigonal Se (space group P3_121).", "Magnetism: no moments.", "r²SCAN had relaxed the crystal to 22.70 Å³ per atom.", "Band gap (r²SCANh): 2.16 eV, indirect, from R to X. The least direct gap is 2.66 eV, at X. On this structure r²SCAN's gap is 1.56 eV, and its least direct gap is 2.01 eV."]}, "run_times": {"this_calculation": ["r²SCAN single point, 4 runs (8 atoms): from 6 s (32 k-points) to 18 s (54 k-points, spin-polarised) on 4 vCPUs, summing to 46 s.", "r²SCAN relaxation (8 atoms, 54 k-points, 4 steps): 12 s on 4 vCPUs (Intel Xeon Platinum 8259CL).", "r²SCANh relaxation (8 atoms, 32 k-points, 4 steps): 26 s on 16 vCPUs (AMD EPYC).", "r²SCAN single point with band energies, 2 runs (8 atoms, 54 k-points): 7 s (bands at 12 k-points) and 9 s (bands at 28 k-points) on 4 vCPUs (AMD EPYC).", "r²SCANh single point with band energies (8 atoms, 54 k-points, bands at 3 k-points): 27 s on 16 vCPUs (AMD EPYC).", "Together these used 19 vCPU-minutes."]}}